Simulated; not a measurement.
{"material": "P-6m2 MoP(0001) on P-3m1 PtSe₂(0001)", "family": "joints between two conductors", "design": {"substrate": "PtSe2", "film": "MoP", "fit": 1}, "method": "One abrupt interface between two stoichiometric slabs in vacuum, at 0 K, with the film strained to the substrate. Indices are on the axes of each space group's standard setting. Each crystal was relaxed beforehand in r²SCAN+rVV10 in VASP. The learned potential PET-MAD ranked its faces and endings, and with D3 chose the arrangement, and but for magnetic metals and some other magnets set the film's thinning and inner displacements and each slab's far face, which DFT holds as they are. r²SCAN+rVV10 in our DFT code (PAW, 480 eV, dipole correction) relaxed up to 6 Å on each side of the interface, and the same atoms of each slab alone, for up to three pairs of endings. The values are those of the pair with the highest work of separation less the cost of its two cuts, which is the potential's less what the bare slabs gain in DFT.", "check_against_measurements": {"summary": "The works were compared with published values for 30 pairs. The 6 pairs of solid elements, whose values rest on estimated surface energies, were 0.27 J/m² off (root mean square), but the 24 of a metal on a carbide, nitride or boride, mostly measured as liquid drops and then raised by 28% (the median by which the solid metals' calculated surface energies exceed their liquids' measured surface tensions), were 1.3 J/m² too high on average, and their differences hardly beat predicting none (1.15 against 1.26 J/m²). The work functions of 41 faces, nearly all of elements, were 0.31 eV off, and 0.11 eV too low on average. Works between other compounds, and the distance, are unchecked. About a fifth of the library was added after this comparison: most of its magnets, ordered alloys and semimetals, every crystal of over 24 atoms, and those with Pr, Nd or a noble gas.", "properties": {"work of separation": {"bar": "missed, with an error in a change of 1.18 J/m², against a bar of 0.45 and 1.44 for predicting no change", "least_change_taken_as_resolved": "1.45 J/m²"}, "contact potential": {"bar": "missed, with an error in a change of 0.41 eV, against a bar of 0.30 and 0.82 for predicting no change", "least_change_taken_as_resolved": "0.45 eV"}}}, "warnings": ["Nothing tests how far the two crystals would react in time, or whether this interface could be grown. Other faces, endings or oxygen contents can give very different values."], "caution": "Some of these results are doubtful; see the notes after them.", "substrate": {"formula": "PtSe2", "space_group": "P-3m1", "lattice_lengths_A": [3.73, 3.73, 5.346], "face": "(0001)", "cells_in_the_ending": 1, "outer_planes_before_relaxing": "Se, Pt at 1.3 Å, Se at 2.6 Å", "on_the_relaxed_bare_face": "each element's outermost atom lies at a depth of 0.0 Å for Se and 1.3 Å for Pt", "bare_work_function_eV": 4.95}, "film": {"formula": "MoP", "space_group": "P-6m2", "lattice_lengths_A": [3.229, 3.229, 3.18], "face": "(0001)", "cells_in_the_ending": 1, "outer_planes_before_relaxing": "Mo, P at 1.6 Å", "on_the_relaxed_bare_face": "each element's outermost atom lies at a depth of 0.0 Å for Mo and 1.4 Å for P", "note": "The lattice lengths are the unstrained crystal's, and the bare levels the strained film's.", "bare_work_function_eV": 4.23}, "fit": "4 cells of MoP(0001) on 3 of PtSe₂(0001), with [11-20] along [1-100], in 36.2 Å² and 59 atoms; the film is strained by +0.0% and +0.0% in the plane and +0.1% along its normal", "values": {"work_of_separation_J_per_m2": 2.41, "shortest_distance_across_A": 2.42, "contact_potential_eV": -0.72}, "standard_errors": {"contact_potential_eV": 0.17}, "definitions": {"work_of_separation_J_per_m2": "The energy to part the interface into two relaxed slabs, with the film still strained.", "shortest_distance_across_A": "The shortest distance between an atom of the substrate and one of the film.", "contact_potential_eV": "The film's work function less the substrate's, on the bare faces that join.", "standard_errors": "Rough allowances for tied endings, a field in a slab, charge in r²SCAN's bands or a semimetal's gap on the k-mesh. They aren't statistical, and leave out the method's own error."}, "search": ["the learned potential PET-MAD, with D3's dispersion, relaxed 32 placings of 2 pairs of endings, and has a work of separation of 2.66 J/m² for this one", "PtSe₂ ends, before relaxing and in one cell of its face, in Se, Pt at 1.3 Å, Se at 2.6 Å", "MoP ends, before relaxing and in one cell of its face, in Mo, P at 1.6 Å"], "other_endings": [], "bonding": "shortest distance across 2.42 Å (Mo–Se, the film's atom first); contacts within 1.17 times their covalent radii and 0.7 Å of both atoms' shortest: Mo–Se 19.4 per nm² at 2.42–2.66 Å", "structure": {"cell_A": [[0.0, 6.461, 0.0], [-5.595, -3.231, 0.0], [0.0, 0.0, 40.32]], "symbols": "Se Pt Se Se Pt Se Se Pt Se Se Pt Se Se Pt Se Se Pt Se Se Pt Se Se Pt Se Se Pt Se P Mo P Mo P Mo P Mo P Mo P Mo P Mo P Mo P Mo P Mo P Mo P Mo P Mo P Mo P Mo P Mo", "substrate_atoms": 27, "positions_from_the_learned_potential_A": [[-1.86, 1.08, 7.05], [-3.72, -0.0, 8.35], [-3.73, 2.15, 9.64], [-1.87, 1.08, 12.34], [-3.73, 0.0, 13.64], [-3.73, 2.15, 14.94], [-1.87, 1.0, 17.39], [-3.71, -0.02, 18.65], [-3.72, 2.17, 20.23], [-3.72, 4.31, 7.05], [-5.59, 3.23, 8.35], [-5.59, -1.08, 9.64], [-3.73, -2.15, 12.34], [0.0, 0.0, 13.64], [0.0, 2.15, 14.94], [-3.68, 4.3, 17.38], [-0.01, 6.43, 18.67], [-0.0, 2.15, 19.84], [-5.59, 1.08, 7.05], [-1.86, 3.23, 8.35], [-1.86, 5.38, 9.64], [0.0, 4.31, 12.34], [-1.87, 3.23, 13.64], [-1.87, 5.38, 14.94], [-0.03, 4.34, 17.4], [-1.87, 3.23, 18.64], [-1.89, -1.06, 20.45], [-4.68, -2.68, 33.27], [-0.01, 5.4, 31.69], [-4.68, -2.68, 30.1], [-0.02, 5.4, 28.5], [-4.67, -2.68, 26.91], [-0.01, 5.41, 25.33], [-4.67, -2.66, 23.68], [-5.51, 2.2, 22.18], [-4.68, 0.55, 33.27], [-0.01, 2.17, 31.69], [-4.68, 0.55, 30.1], [-0.02, 2.17, 28.5], [-4.68, 0.56, 26.91], [-0.01, 2.17, 25.35], [-4.7, 0.56, 23.68], [-0.01, 2.17, 22.27], [-1.88, -1.06, 33.27], [-2.81, 3.78, 31.69], [-1.88, -1.06, 30.1], [-2.81, 3.78, 28.5], [-1.88, -1.06, 26.9], [-2.81, 3.78, 25.33], [-1.88, -1.06, 23.68], [-2.84, 3.69, 22.19], [-1.88, 2.17, 33.27], [-2.81, 0.55, 31.69], [-1.88, 2.17, 30.1], [-2.81, 0.55, 28.5], [-1.88, 2.17, 26.91], [-2.82, 0.56, 25.33], [-1.87, 2.16, 23.68], [-2.88, 0.64, 22.19]], "relaxed_positions_A": [[-1.86, 1.08, 7.05], [-3.72, -0.0, 8.35], [-3.73, 2.15, 9.64], [-1.87, 1.08, 12.34], [-3.73, 0.0, 13.64], [-3.73, 2.15, 14.94], [-1.9, 1.0, 17.38], [-3.73, -0.02, 18.63], [-3.72, 2.18, 20.26], [-3.72, 4.31, 7.05], [-5.59, 3.23, 8.35], [-5.59, -1.08, 9.64], [-3.73, -2.15, 12.34], [0.0, 0.0, 13.64], [0.0, 2.15, 14.94], [-3.68, 4.28, 17.38], [-0.0, 6.46, 18.65], [-0.01, 2.16, 19.87], [-5.59, 1.08, 7.05], [-1.86, 3.23, 8.35], [-1.86, 5.38, 9.64], [0.0, 4.31, 12.34], [-1.87, 3.23, 13.64], [-1.87, 5.38, 14.94], [-0.02, 4.35, 17.39], [-1.86, 3.21, 18.61], [-1.89, -1.05, 20.48], [-4.68, -2.67, 33.3], [-0.01, 5.41, 31.72], [-4.68, -2.67, 30.13], [-0.01, 5.41, 28.54], [-4.67, -2.67, 26.95], [-0.01, 5.41, 25.36], [-4.68, -2.65, 23.73], [-5.5, 2.19, 22.24], [-4.68, 0.56, 33.3], [-0.01, 2.18, 31.72], [-4.68, 0.56, 30.13], [-0.01, 2.18, 28.54], [-4.68, 0.57, 26.95], [-0.01, 2.18, 25.38], [-4.7, 0.55, 23.72], [-0.02, 2.17, 22.29], [-1.88, -1.05, 33.3], [-2.81, 3.79, 31.72], [-1.88, -1.05, 30.13], [-2.81, 3.79, 28.54], [-1.88, -1.05, 26.93], [-2.81, 3.78, 25.36], [-1.88, -1.05, 23.73], [-2.86, 3.69, 22.24], [-1.88, 2.18, 33.3], [-2.81, 0.56, 31.72], [-1.88, 2.18, 30.13], [-2.81, 0.56, 28.54], [-1.88, 2.17, 26.95], [-2.82, 0.57, 25.36], [-1.86, 2.16, 23.73], [-2.88, 0.65, 22.24]], "largest_force_eV_per_A": 0.054}, "notes_on_the_results": {"warnings": ["PtSe₂ has few states at its Fermi level, which its faces, strain or doping can therefore move, and it's calculated without spin–orbit coupling. On this k-mesh its slab shows a gap of 0.34 eV, within which that level is unsure, and the standard errors allow half of it.", "The calculated cell of PtSe₂ differs in shape from its measured one by over 5%, so the fit and the strains may not be the real crystal's."]}, "run_times": ["structure search with the learned potential PET-MAD and D3 (59 atoms): 95 s on 16 vCPUs (Intel Xeon).", "r²SCAN+rVV10 relaxation of a slab in our DFT code, 3 runs (27 to 59 atoms): 40 to 230 s each on 16 vCPUs (Intel Xeon).", "r²SCAN+rVV10 single point of a slab in our DFT code, 3 runs (27 to 59 atoms): 93 to 363 s each on 16 vCPUs (AMD EPYC, Intel Xeon)."]}